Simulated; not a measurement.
{"formula": "AgCl", "space_group": "Cmcm", "property": "refractive index and optical absorption", "method": {"name": "r²SCAN by independent particles, moved to HSE06's gap, without excitons, local fields, phonons or spin–orbit coupling", "program": "dft", "known_error": "In our tests on 54 crystals with direct gaps over 1.2 eV, it missed the refractive index measured below the gap by 3% on average, while Abbe numbers were about a quarter too high, and absorption near the edge was often only half the measured."}, "notes": ["The onsets share the error of HSE06's gap. In our tests on 80 compounds of Cu or Ag, HSE06 missed the measured gap by 0.35 eV on average, and was usually too narrow.", "The remaining notes are on the crystal's structure and ground state.", "r²SCAN puts Cu's and Ag's filled d levels too high, so such a compound's gap is typically 1 to 2 eV too narrow, and can close."], "caution": "Some of these results are doubtful; see the notes after them.", "values": {"refractive_index_at_long_wavelengths": 2.14, "electronic_permittivity": 4.57, "refractive_index_at_589_nm": 2.21, "refractive_index_at_589_nm_by_polarisation": {"along a": 2.25, "along b": 2.14, "along c": 2.23}, "birefringence_at_long_wavelengths": 0.095, "birefringence_at_589_nm": 0.107, "abbe_number": null, "onset_of_direct_absorption_at_1_per_μm_eV": 3.78, "onset_above_band_gap_eV": 1.91, "onset_of_direct_absorption_at_10_per_μm_eV": 4.23, "direct_absorption_at_589_nm_per_μm": 0, "efficiency_of_an_ideal_solar_cell_0.5_μm_thick_by_direct_absorption_percent": 0.2}, "measured": ["Measured on AgCl (Fm-3m): electronic permittivity 4 (square of refractive index).", "Measured on AgCl (NaCl type, Fm-3m): electronic permittivity 4 (infrared reflectivity oscillator fit).", "Measured on AgCl (phase not stated): electronic permittivity 3.97 (at 5 K or lower).", "Measured on AgCl (Fm-3m): refractive index 2.0965 (at 500 nm, 297.05 K).", "Measured on AgCl (Fm-3m): refractive index 2 (rounded).", "Measured on AgCl (Fm-3m): refractive index 2.0638 (at 600 nm, 297.05 K).", "Measured on AgCl (chlorargyrite, Fm-3m): refractive index 2.07 (at 589 nm, cubic).", "Measured on AgCl (chlorargyrite, Fm-3m): refractive index 2.071 (at 589 nm).", "Measured on AgCl (Fm-3m): refractive index 2.002 (single crystal, long-wavelength electronic limit n_inf, extrapolated).", "Measured on AgCl (cubic, Fm-3m): refractive index 2.071 (293 K)."], "structure": {"cell": {"a": 3.726, "b": 11.108, "c": 3.944}, "sites": [["Ag", "4c", 0, 0.104, 0.25], ["Cl", "4c", 0, 0.366, 0.25]], "relaxed_in": "r²SCAN", "starting_structure": "a calculated one from the Materials Project"}, "ground_state": {"method": "r²SCAN", "program": "dft", "energy_above_hull_meV_per_atom": 30, "magnetic_order": "none"}, "notes_on_the_results": {"notes": ["Every transition is moved up by 0.95 eV, which makes the least direct gap 3.53 eV, as in HSE06. The band gap in HSE06 is 1.86 eV, and without phonons nothing is absorbed between the two.", "The transition across r²SCAN's least direct gap, at Γ, is forbidden or nearly so: its Kane energy 2|p|²/m is under 0.01 eV. The first transition at that point whose mean Kane energy is 1 eV or more lies 0.31 eV higher.", "Some polarisation reaches 1 per μm at 3.74 eV, and at 3.96 eV all of them do, a spread of 0.22 eV. By axis, it is first reached at 3.96 eV along a, 3.77 eV along b and 3.74 eV along c.", "Up to 11 eV, the mean ε₂, smoothed by 0.1 eV, has peaks of 5.6 at 6.8 eV and 5.7 at 8.9 eV.", "The mean index rises by 0.0557 from 656 to 486 nm, for an Abbe number of 21.7, which doesn't count, since with phonons the crystal would absorb some of that light across its indirect gap.", "Sunlight (AM1.5G) offers 17.9 mA/cm² above the band gap of 1.86 eV, of which a film 500 nm thick on a mirror, with no reflection at its front, absorbs 0.1 by direct transitions. With only the radiative loss of a perfect absorber with that gap, a film's efficiency would be 0.2%. With so indirect a gap a real film also absorbs with a phonon's help, as silicon does, and could be far more efficient.", "The remaining notes are on the crystal's structure and ground state.", "The crystal lies 30 meV per atom above another structure of this formula, one from the Materials Project in space group Fm-3m."]}, "run_times": {"this_property": ["HSE06 single point with band energies (4 atoms, 300 k-points, bands at 4 k-points): 14 s on 16 vCPUs (AMD EPYC).", "r²SCAN single point with independent-particle optics (4 atoms, 200 k-points, 100-point k-mesh for the optics, 43 bands, k·p interpolation between the k-points): 15 s on 4 vCPUs (AMD EPYC).", "r²SCAN single point with independent-particle optics (4 atoms, 200 k-points, 1 k-point for the optics, 9 empty bands): 5 s on 4 vCPUs (AMD EPYC).", "Together these used 5.1 vCPU-minutes."]}}